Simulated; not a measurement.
{"material": "amorphous SiO₂/largely crystalline HfO₂ with an oxide layer of 75% Zr and 25% Sr", "family": "dipole layers between amorphous silica and largely crystalline hafnia", "design": {"dopant": "Sr", "codopant": "Zr", "share": 75}, "added_cations_1e14_per_cm2": {"Sr": 1.81, "Zr": 5.44}, "method": "Learned potentials made this structure. NEP89 quenched the two films, and PET-MAD relaxed them, and then, with every mass set to 25 u, melted the middle of the stack at 5000 K, held it at 3200 K for 4.5 ps, cooled it to 1400 K in 9 ps and then to 100 K, and relaxed it. r²SCAN at 500 eV (PAW, Γ point, dipole correction) then relaxed it for up to 12 steps, towards 0.12 eV/Å. Atoms tagged 0 stayed where the potentials put them, and those tagged 2 moved as one body. The undoped stacks' and crystalline oxides' values were calculated beforehand in the DFT code, with the same PAW files. A threshold shift is the vacuum step of a blank, which is the same stack with a layer of HfO₂, less this stack's.", "check_against_measurements": "This method missed its check: for six elements, differences between mean shifts were 0.32 V off, where 0.25 was allowed and predicting no change gives 0.44. That supports a large change's direction, and not its size. The other quantities are unchecked. Measured with Sr alone, in other stacks: the most negative of five caps of unknown dose (Kirsch et al., Applied Physics Letters, 2008), whose shifts were 0.25 to 0.6 V in size (Sivasubramani et al., VLSI Symposium 2007). No measured shift was compared for Zr.", "limits": "There is no silicon channel, gate metal or fixed charge, and the layer was put at the interface by hand. The potentials have no explicit long-range electrostatics. PET-MAD's energies favour large dipoles more than r²SCAN's do, so it probably exaggerates differences between layers. The slab's free faces can set its gap. The melt's height is fixed by an assumed volume for each oxide, which the added thickness mostly repeats.", "note": "This is one small glass. Its step scatters from glass to glass by 0.6 to 1.2 V, depending on the layer, so only the mean of many is a prediction. A state's shares are as the DFT code divides it among the atoms, and another division would give other shares.", "zero_of_the_shifts": "The blank only adds HfO₂ to HfO₂, which should shift nothing, yet its vacuum step lies 0.26 ± 0.05 V from that of the stack with no layer, for an unknown cause. So the zero of these shifts is unsure by about that much, and those from the blank were mostly more negative than the measured ones.", "threshold_shift_of_all_cells_V": {"mean": -0.429, "standard_error": 0.064, "cells": 127, "mean_from_the_stack_with_no_layer": -0.161}, "r2SCAN": {"vacuum_step_hafnia_less_silica_eV": -0.233, "slab_gap_eV": 4.114, "highest_filled_state_shares": {"O": 0.96, "Si": 0.0, "Hf": 0.02, "Zr": 0.02, "Sr": 0.0}, "lowest_empty_state_shares": {"O": 0.67, "Si": 0.27, "Hf": 0.01, "Zr": 0.03, "Sr": 0.02}, "threshold_shift_V": -1.77, "largest_force_left_eV_per_angstrom": 0.106, "dopants": {"Sr": {"effective_coordination_number": 5.15, "oxygen_bond_angstrom": 2.56, "share_of_its_oxygens_on_Si": 0.5, "share_of_its_oxygens_on_Hf": 0.17}, "Zr": {"effective_coordination_number": 5.67, "oxygen_bond_angstrom": 2.11, "share_of_its_oxygens_on_Si": 0.19, "share_of_its_oxygens_on_Hf": 0.65}}, "Si_O_Si_bridges": 45, "oxygens_on_one_Si": 6, "O_O_bonds": 0}, "structure_from_the_learned_potentials": {"cell_angstrom": [10.5, 10.5, 30.0], "elements": "O O Si O Si Si Si O O O O Si O O O O O O O Si O Si O Si O Si Si O O Si O Si O O O O O Si O O Si O Si Si O O Si O O O O Si Si O O O Si O Si O O O O O O O O Si O Si Si O Hf O O Hf O Hf O O Hf O Hf O O O O O Hf Hf O O Hf O O O O Hf O O Hf O O O O O O O Hf Hf O O O O Hf O Hf O Hf Hf O O Hf Hf Hf O O Hf O O Hf O Hf O O O O Hf O Hf O O O O O O O O Zr Zr O Zr O O O Zr Zr Sr Zr O Sr O O O O O", "tags": "0111000110110110100101010110110110111100010001011111101100011000100111012211111112222121122112112121121111221221212222211222112122222111221121211111111111111111111111", "positions_angstrom": [[1.367, 3.552, 9.275], [0.84, 4.772, 11.363], [6.792, 5.01, 9.822], [4.602, 4.383, 12.601], [2.68, 0.043, 7.48], [1.785, 3.06, 7.779], [7.221, 2.867, 6.164], [4.515, 9.699, 13.275], [8.756, 8.787, 11.129], [1.906, 1.447, 7.712], [6.45, 10.161, 11.667], [3.822, 8.401, 12.565], [5.672, 4.278, 8.867], [1.413, 9.464, 17.354], [4.683, 7.049, 12.893], [3.459, 10.0, 8.826], [2.755, 4.069, 16.072], [0.466, 3.497, 6.854], [2.461, 7.602, 8.806], [2.015, 2.919, 15.17], [6.526, 1.433, 5.763], [1.575, 7.41, 14.296], [8.234, 2.994, 7.516], [7.768, 10.058, 10.742], [9.153, 5.465, 6.786], [5.431, 5.735, 12.327], [9.98, 1.043, 12.037], [6.089, 9.77, 6.997], [8.691, 0.867, 11.036], [5.61, 0.383, 12.882], [8.081, 5.749, 9.105], [10.404, 8.895, 11.026], [0.414, 2.2, 11.426], [5.876, 3.805, 6.377], [2.689, 2.892, 13.69], [0.538, 7.459, 11.374], [5.836, 5.975, 10.76], [1.378, 3.349, 10.845], [10.291, 7.312, 8.099], [7.688, 7.738, 7.574], [4.943, 3.433, 7.688], [2.618, 1.628, 15.981], [8.811, 6.591, 7.907], [9.366, 3.856, 6.634], [3.839, 0.305, 6.332], [3.755, 8.506, 10.963], [5.399, 0.698, 6.729], [2.922, 3.035, 11.163], [9.165, 6.024, 12.259], [8.92, 3.76, 13.33], [2.333, 8.392, 13.205], [0.287, 6.048, 12.112], [8.124, 4.769, 12.398], [5.242, 8.067, 8.787], [7.582, 4.135, 10.995], [4.937, 4.81, 17.401], [3.756, 8.474, 9.358], [8.5, 3.417, 5.244], [6.584, 8.789, 8.164], [4.762, 1.693, 12.404], [1.034, 6.078, 13.533], [1.533, 9.385, 7.184], [3.312, 3.668, 7.477], [7.314, 9.8, 9.213], [6.555, 0.79, 14.076], [0.505, 9.265, 9.576], [5.182, 1.82, 7.919], [9.38, 2.681, 14.482], [9.565, 1.315, 13.578], [3.791, 2.978, 12.517], [1.046, 8.33, 8.362], [0.275, 10.113, 12.03], [8.475, 9.634, 23.221], [4.977, 0.57, 24.748], [6.712, 1.21, 19.163], [8.515, 0.169, 19.173], [1.41, 9.342, 20.986], [5.069, 5.28, 19.474], [8.434, 9.353, 21.022], [5.055, 9.343, 21.078], [10.29, 2.599, 20.625], [10.223, 5.502, 22.94], [1.471, 4.383, 23.225], [3.225, 0.246, 22.937], [3.224, 5.494, 22.93], [6.514, 9.249, 15.743], [10.225, 0.251, 22.929], [8.532, 1.563, 20.781], [1.392, 5.385, 19.396], [6.725, 6.97, 24.322], [1.473, 0.568, 24.75], [6.729, 3.94, 19.067], [4.978, 0.087, 19.349], [1.47, 3.01, 24.699], [10.312, 1.2, 19.042], [3.2, 3.853, 18.965], [4.97, 3.012, 24.703], [8.531, 5.254, 19.39], [3.223, 2.968, 22.743], [6.743, 6.505, 18.979], [6.761, 2.619, 20.641], [8.472, 5.822, 24.756], [3.336, 9.27, 19.182], [10.312, 4.059, 19.257], [10.147, 6.604, 19.069], [1.533, 1.52, 20.828], [10.224, 8.225, 22.742], [6.724, 8.223, 22.738], [6.756, 7.96, 20.63], [10.225, 6.972, 24.327], [4.974, 5.82, 24.744], [5.028, 6.817, 20.866], [10.225, 2.975, 22.742], [8.423, 4.064, 21.082], [3.225, 6.967, 24.318], [3.224, 8.219, 22.734], [10.226, 1.718, 24.323], [6.726, 0.251, 22.931], [6.725, 1.716, 24.327], [3.17, 2.65, 20.639], [8.301, 0.356, 17.208], [8.476, 0.568, 24.749], [1.474, 9.633, 23.22], [3.225, 1.717, 24.327], [10.135, 7.954, 20.675], [1.465, 6.84, 20.793], [8.474, 8.264, 24.695], [3.276, 7.913, 20.628], [4.974, 8.262, 24.692], [8.476, 3.01, 24.697], [4.974, 4.379, 23.224], [6.725, 5.498, 22.933], [8.475, 4.385, 23.227], [4.905, 1.553, 20.809], [4.992, 0.519, 17.247], [8.438, 6.791, 20.881], [1.476, 8.262, 24.693], [4.976, 9.633, 23.221], [6.654, 9.14, 18.934], [6.759, 0.817, 16.11], [1.476, 5.821, 24.751], [1.584, 4.11, 21.091], [6.719, 2.972, 22.746], [8.697, 7.88, 16.821], [8.588, 4.887, 17.432], [0.394, 3.024, 15.032], [1.407, 6.232, 17.413], [3.213, 1.324, 18.868], [6.955, 4.373, 16.614], [0.103, 7.912, 17.281], [8.189, 2.688, 15.561], [3.362, 6.089, 16.882], [4.97, 4.071, 21.075], [4.593, 7.647, 17.121], [3.313, 6.364, 19.099], [3.937, 2.601, 17.264], [6.614, 7.841, 17.138], [8.269, 7.774, 14.434], [1.461, 10.449, 19.202], [0.302, 8.017, 15.074], [3.475, 9.584, 16.006], [10.08, 9.14, 19.027], [2.822, 7.108, 15.246], [5.714, 2.667, 16.285], [6.772, 6.195, 15.826], [6.861, 5.534, 13.115]]}, "structure_after_r2SCAN": {"cell_angstrom": [10.5, 10.5, 30.0], "elements": "O O Si O Si Si Si O O O O Si O O O O O O O Si O Si O Si O Si Si O O Si O Si O O O O O Si O O Si O Si Si O O Si O O O O Si Si O O O Si O Si O O O O O O O O Si O Si Si O Hf O O Hf O Hf O O Hf O Hf O O O O O Hf Hf O O Hf O O O O Hf O O Hf O O O O O O O Hf Hf O O O O Hf O Hf O Hf Hf O O Hf Hf Hf O O Hf O O Hf O Hf O O O O Hf O Hf O O O O O O O O Zr Zr O Zr O O O Zr Zr Sr Zr O Sr O O O O O", "tags": "0111000110110110100101010110110110111100010001011111101100011000100111012211111112222121122112112121121111221221212222211222112122222111221121211111111111111111111111", "positions_angstrom": [[1.367, 3.552, 9.275], [0.872, 4.732, 11.348], [6.822, 4.975, 9.84], [4.611, 4.368, 12.602], [2.68, 0.043, 7.48], [1.785, 3.06, 7.779], [7.221, 2.867, 6.164], [4.542, 9.674, 13.253], [8.775, 8.746, 11.093], [1.906, 1.447, 7.712], [6.49, 10.166, 11.669], [3.863, 8.362, 12.57], [5.672, 4.278, 8.867], [1.621, 9.217, 17.468], [4.772, 7.038, 12.867], [3.459, 10.0, 8.826], [2.904, 3.876, 16.164], [0.466, 3.497, 6.854], [2.461, 7.602, 8.806], [2.146, 2.763, 15.235], [6.526, 1.433, 5.763], [1.723, 7.239, 14.369], [8.234, 2.994, 7.516], [7.796, 10.033, 10.743], [9.153, 5.465, 6.786], [5.485, 5.694, 12.343], [10.038, 0.99, 12.022], [6.089, 9.77, 6.997], [8.752, 0.824, 11.016], [5.667, 0.344, 12.919], [8.081, 5.749, 9.105], [10.419, 8.851, 11.025], [0.461, 2.149, 11.399], [5.876, 3.805, 6.377], [2.785, 2.804, 13.734], [0.563, 7.416, 11.361], [5.88, 5.934, 10.774], [1.421, 3.312, 10.848], [10.291, 7.312, 8.099], [7.688, 7.738, 7.574], [4.943, 3.433, 7.688], [2.755, 1.448, 16.005], [8.811, 6.591, 7.907], [9.366, 3.856, 6.634], [3.839, 0.305, 6.332], [3.735, 8.485, 10.964], [5.399, 0.698, 6.729], [2.958, 2.978, 11.18], [9.216, 5.965, 12.289], [8.979, 3.71, 13.388], [2.412, 8.286, 13.285], [0.336, 6.005, 12.114], [8.184, 4.699, 12.425], [5.242, 8.067, 8.787], [7.645, 4.096, 10.992], [5.109, 4.594, 17.473], [3.756, 8.474, 9.358], [8.5, 3.417, 5.244], [6.584, 8.789, 8.164], [4.867, 1.69, 12.44], [1.113, 5.994, 13.512], [1.533, 9.385, 7.184], [3.312, 3.668, 7.477], [7.314, 9.8, 9.213], [6.58, 0.651, 14.165], [0.505, 9.265, 9.576], [5.182, 1.82, 7.919], [9.492, 2.595, 14.508], [9.634, 1.263, 13.557], [3.843, 2.935, 12.537], [1.046, 8.33, 8.362], [0.313, 10.051, 12.035], [8.688, 9.337, 23.319], [5.19, 0.272, 24.846], [6.907, 0.947, 19.282], [8.725, -0.074, 19.27], [1.602, 9.061, 21.096], [5.262, 5.024, 19.569], [8.628, 9.08, 21.104], [5.277, 9.072, 21.17], [10.496, 2.337, 20.72], [10.435, 5.205, 23.037], [1.684, 4.085, 23.323], [3.438, -0.051, 23.034], [3.436, 5.196, 23.028], [6.765, 9.015, 15.8], [10.438, -0.046, 23.026], [8.738, 1.299, 20.876], [1.598, 5.131, 19.492], [6.938, 6.672, 24.419], [1.686, 0.271, 24.847], [6.92, 3.689, 19.154], [5.172, -0.167, 19.447], [1.683, 2.713, 24.797], [10.515, 0.957, 19.134], [3.399, 3.617, 19.055], [5.183, 2.714, 24.801], [8.738, 4.989, 19.478], [3.436, 2.67, 22.841], [6.925, 6.256, 19.05], [6.958, 2.358, 20.737], [8.685, 5.524, 24.853], [3.524, 9.031, 19.32], [10.519, 3.808, 19.357], [10.356, 6.347, 19.171], [1.74, 1.242, 20.926], [10.436, 7.927, 22.84], [6.937, 7.926, 22.836], [6.953, 7.695, 20.723], [10.438, 6.675, 24.425], [5.187, 5.523, 24.842], [5.235, 6.54, 20.967], [10.438, 2.678, 22.839], [8.631, 3.784, 21.166], [3.438, 6.669, 24.416], [3.437, 7.922, 22.832], [10.438, 1.421, 24.421], [6.939, -0.047, 23.029], [6.938, 1.419, 24.424], [3.367, 2.39, 20.732], [8.466, 0.162, 17.302], [8.688, 0.271, 24.847], [1.687, 9.336, 23.318], [3.437, 1.419, 24.425], [10.333, 7.686, 20.779], [1.67, 6.567, 20.891], [8.686, 7.966, 24.792], [3.48, 7.643, 20.731], [5.186, 7.964, 24.79], [8.689, 2.713, 24.794], [5.186, 4.081, 23.322], [6.938, 5.2, 23.031], [8.687, 4.088, 23.324], [5.089, 1.283, 20.904], [5.165, 0.26, 17.322], [8.631, 6.516, 20.965], [1.689, 7.965, 24.791], [5.188, 9.335, 23.318], [6.829, 8.883, 19.012], [6.915, 0.571, 16.205], [1.689, 5.524, 24.848], [1.796, 3.838, 21.177], [6.932, 2.674, 22.843], [8.877, 7.613, 16.964], [8.781, 4.636, 17.517], [0.52, 2.898, 15.053], [1.612, 6.019, 17.504], [3.402, 1.087, 18.939], [7.134, 4.144, 16.711], [0.29, 7.678, 17.406], [8.323, 2.528, 15.597], [3.556, 5.89, 16.954], [5.172, 3.799, 21.162], [4.753, 7.474, 17.151], [3.524, 6.135, 19.18], [4.088, 2.377, 17.343], [6.78, 7.617, 17.244], [8.467, 7.523, 14.604], [1.658, 10.192, 19.33], [0.487, 7.825, 15.212], [3.6, 9.398, 16.058], [10.287, 8.897, 19.137], [2.989, 6.835, 15.25], [5.887, 2.43, 16.429], [6.948, 5.97, 15.919], [6.907, 5.447, 13.124]]}, "run_times": ["melt and quench of 2 cells with the learned potential PET-MAD, 64 runs (166 atoms): 2,000 to 5,212 s each on 4 vCPUs (AMD EPYC, Intel Xeon).", "r²SCAN relaxation, 128 runs (166 atoms): 101 to 847 s each on 16 vCPUs (AMD EPYC, Intel Xeon).", "HSE06 single point, 4 runs (166 atoms): 490 to 643 s each on 16 vCPUs (AMD EPYC)."]}